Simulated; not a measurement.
{"molecule": "SiH2(OEt)2", "what": "The cross section and rate for the ionisation of diethoxysilane by electrons, with its polarisability, in the gas", "formula": "C4H12O2Si", "ligands": {"OEt": "ethoxo"}, "about": "Each species is calculated as one molecule in vacuum, in its lowest form found. Molecules are chosen to fill series, and some have never been made.", "series": ["The ions of Si(OEt)2X2, in the gas", "The ions of SiH2X2, in the gas", "The ions of SiHₙ(OEt)2, in the gas", "The ions of SiH₄₋ₙ(OEt)ₙ, in the gas", "The ions of SiH2(OEt)ₙ, in the gas"], "method": {"structure": "The lowest form found of the neutral, a singlet, from starts that the learned potential OrbMol-v2 proposed. It was relaxed in ωB97X-D3(BJ), in PySCF.", "cross_section": "The binary-encounter-Bethe (BEB) model of Kim and Rudd (Phys. Rev. A 50, 3954), a formula with no fitted constant, on the binding and kinetic energies of Hartree–Fock orbitals from PySCF 2.15.1. Those are in def2-TZVP. The level with the largest share (90%) of the orbital that ωB97X-D3(BJ)'s ion lacks is moved to ωB97M-V's vertical ionisation energy, as is any that lies above that, and the others keep Hartree–Fock's energies, which are often too deep. The rates depend strongly on those levels, so they're rougher than the peak. It's the total over all the ions that a collision gives, but leaves out excitation followed by autoionisation. Orbitals of like energies are listed together. Atoms beyond Ne have that basis uncontracted, and SBKJC core potentials, after Huo and Kim (Chem. Phys. Lett. 319, 576). Ionisation from those cores is left out.", "on_G₀W₀'s_levels": "The same sum, on ωB97X-D3(BJ)'s orbitals in that basis, with their binding energies from PySCF's G₀W₀ (density-fitted, by analytic continuation), and with no level moved. Each estimates a band of the photoelectron spectrum, without spin–orbit coupling, though beyond about 20 eV a real band often breaks up into satellites. Levels that DFT puts deeper than 40 eV only keep DFT's energies, and are marked so. A level's make-up is Löwdin's, in the free atoms' orbitals.", "dipole_and_polarisability": "ωB97M-V without its VV10 term, in PySCF, with all electrons in x2c-TZVPPall and diffuse functions. The polarisability is the electronic part alone, from the dipole in small static fields."}, "checks_against_measurements": ["On 13 measured peak cross sections of main-group molecules (etchants, CO2 and halides of Si, Ga, Ge and Sn), BEB on Hartree–Fock's levels is off by a mean of 1.54 Å² (20.6%), and it misses the limits that were set beforehand (20% in values, 50% in their differences, and 85% of those with the right sign). Its mean signed error is -9.8%, and its largest is 3.71 Å². Its differences between related molecules are 38% off, and 10 of the 11 that are clearly not zero have the right sign. On those 13, BEB on G₀W₀'s levels is off by 22.7%, and misses the limits too. On 7 more (alcohols, oxides of nitrogen and C2H2), which are too few to judge, the two are off by 12.5% and 20.6%, or 16.1% and 19.5% with a rough value for SiMe4.", "The rates, and the cross sections away from the peak, aren't checked.", "On 240 measured photoelectron bands up to 20 eV, of 50 small closed-shell molecules with no metal (matched in order), G₀W₀ is off by a mean of 0.24 eV (1.6%) and at most 1.0 eV, which passes the limit of 3% that was set beforehand. On 58 measured first bands of closed shells, many with heavy atoms, G₀W₀ is off by a mean of 0.15 eV (1.3%) and at most 0.5 eV, which passes the limit of 3% that was set beforehand. Radicals' aren't checked.", "On 16 measured polarisabilities (of hydrides, halides, three metallocenes and OsO4), ωB97M-V is off by a mean of 0.31 Å³ (3.6%), which passes the limit of 6% that was set beforehand, as do its trends. It had no case like this one, so this counts as unchecked."], "vertical_ionisation_energy_eV": {"ωB97M-V": 10.39, "PBE0-D3(BJ)": 9.96, "r²SCAN-D4": 9.63, "B2GP-PLYP-D3(BJ)": 10.59, "CCSD(T)": 10.59}, "Hartree–Fock_orbitals_[binding_eV,kinetic_eV,electrons]": [[12.0, 47.9, 2, "moved to the ionisation energy"], [12.2, 39.8, 2], [12.3, 49.1, 2], [13.0, 33.1, 2], [13.2, 38.6, 2], [14.1, 32.5, 2], [14.5, 32.2, 4], [14.9, 34.8, 2], [15.6, 37.8, 2], [15.9, 31.7, 2], [16.5, 41.3, 2], [17.4, 32.3, 2], [17.9, 33.1, 2], [18.2, 38.7, 2], [19.9, 33.4, 2], [23.0, 38.3, 4], [27.6, 38.9, 4], [36.7, 68.4, 4], [306.2, 436.0, 8], [559.1, 794.4, 4]], "BEB_cross_section_Å²": {"12 eV": 0.152, "15 eV": 1.17, "20 eV": 4.49, "30 eV": 10.1, "50 eV": 15.1, "70 eV": 16.4, "100 eV": 16.3, "200 eV": 13.3, "500 eV": 7.92, "1000 eV": 4.83}, "its_peak": {"eV": 81, "Å²": 16.6}, "BEB_rate_coefficient_for_Maxwellian_electrons_m³_per_s": {"kT = 2 eV": {"value": 1.8e-16, "with_the_methods'_highest_and_lowest_ionisation_energies": [1.7e-16, 2.2e-16]}, "kT = 3 eV": {"value": 1.9e-15, "with_the_methods'_highest_and_lowest_ionisation_energies": [1.9e-15, 2.2e-15]}, "kT = 5 eV": {"value": 1.6e-14, "with_the_methods'_highest_and_lowest_ionisation_energies": [1.6e-14, 1.7e-14]}, "kT = 10 eV": {"value": 9.7e-14, "with_the_methods'_highest_and_lowest_ionisation_energies": [9.6e-14, 1e-13]}}, "on_G₀W₀'s_levels": {"G₀W₀_levels_[binding_eV,kinetic_eV,electrons,make-up]": [[10.8, 56.0, 2, "69% O 2p"], [11.1, 53.1, 2, "63% O 2p"], [11.3, 44.7, 2, "48% O 2p, 35% H 1s"], [12.1, 41.0, 2, "31% O 2p, 30% H 1s"], [12.4, 32.1, 2, "36% H 1s, 31% C 2p"], [13.3, 33.1, 2, "40% C 2p, 38% H 1s"], [13.8, 33.0, 6, "44% C 2p, 33% H 1s"], [14.5, 41.1, 2, "45% C 2p, 31% O 2p"], [14.9, 27.5, 2, "41% C 2p, 33% H 1s"], [15.1, 38.7, 2, "41% C 2p, 34% O 2p"], [16.1, 30.7, 2, "55% C 2p, 24% H 1s"], [16.6, 30.5, 2, "48% C 2p, 22% O 2p"], [16.8, 39.5, 2, "39% C 2p, 39% O 2p"], [18.3, 32.5, 2, "26% O 2p, 24% C 2p"], [20.8, 39.4, 4, "31% C 2s, 29% H 1s"], [24.3, 40.3, 4, "51% C 2s, 25% H 1s"], [31.2, 68.2, 4, "64% O 2s"], [280.2, 435.5, 8, "99% C 1s", "DFT's"], [522.8, 793.8, 4, "100% O 1s", "DFT's"]], "BEB_cross_section_Å²": {"12 eV": 0.219, "15 eV": 1.71, "20 eV": 5.71, "30 eV": 11.9, "50 eV": 17.2, "70 eV": 18.5, "100 eV": 18.2, "200 eV": 14.6, "500 eV": 8.66, "1000 eV": 5.27}, "its_peak": {"eV": 78, "Å²": 18.6}, "BEB_rate_coefficient_for_Maxwellian_electrons_m³_per_s": {"kT = 2 eV": 2.5e-16, "kT = 3 eV": 2.5e-15, "kT = 5 eV": 2e-14, "kT = 10 eV": 1.2e-13}, "agreement": "Its first level, at 10.79 eV, is 4% above ωB97M-V's vertical ionisation energy. Its peak is 12% above that on Hartree–Fock's levels, and its rate at kT = 3 eV is 32% above theirs."}, "in_ωB97M-V": {"dipole_moment_D": 1.25, "mean_polarisability_Å³": 12.6}, "atoms_in_ωB97X-D3(BJ)_Å": "Si 0.000 0.000 0.000; H -0.736 0.279 -1.257; H 1.066 0.988 0.293; C 2.131 -3.345 0.164; C 1.530 -2.076 0.738; O 0.653 -1.489 -0.220; H 2.808 -3.815 0.894; H 2.701 -3.123 -0.751; H 1.337 -4.065 -0.091; H 0.969 -2.299 1.663; H 2.327 -1.357 1.004; C -2.170 -2.003 1.801; C -2.283 -0.569 1.306; O -1.016 0.084 1.283; H -1.706 -2.028 2.799; H -1.558 -2.608 1.115; H -3.169 -2.463 1.872; H -2.737 -0.546 0.297; H -2.936 0.018 1.971", "run_times": ["ωB97X-D3(BJ) relaxations of a neutral species, with its vibrations, and its single points in four functionals and with spin–orbit coupling, and its ions at that structure, its Hartree–Fock orbitals and its dipole in small fields, in PySCF (19 atoms): 497 s on 8 vCPUs (AMD EPYC).", "ωB97X-D3(BJ) single points of a neutral and its cation, with the neutral's Hartree–Fock orbitals and G0W0 levels, in PySCF (19 atoms): 88 s on 8 vCPUs (Intel Xeon)."]}